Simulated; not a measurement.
{"formula": "C6H12O14P2Zn", "space_group": "P-1", "property": "band gap under pressure", "method": {"name": "r²SCAN+rVV10, from cells of slightly less and more volume with the shape and atoms relaxed, at 0 K", "program": "dft", "known_error": "In our tests of r²SCAN on nine mostly stiff crystals without moments, the gap's dE/d ln V was on average 1.0 eV from the measured one and its dE/dP 7 meV per GPa, though a soft crystal's error per GPa can be many times that."}, "notes": ["Its molecules, chains or layers are only weakly bound to one another, so the modulus, and any slope per GPa, is rough.", "The remaining notes are on the crystal's structure and ground state.", "The gap in r²SCAN+rVV10 is typically 20 to 30% too narrow, by our tests."], "structure": {"cell": {"a": 5.066, "b": 5.31, "c": 11.747, "alpha": 86.73, "beta": 88.59, "gamma": 86.29}, "sites": [["Zn", "1a", 0, 0, 0], ["H", "2i", 0.0571, 0.9942, 0.3998], ["H", "2i", 0.2112, 0.1564, 0.7982], ["H", "2i", 0.2983, 0.0616, 0.2826], ["H", "2i", 0.3796, 0.7568, 0.8346], ["H", "2i", 0.4385, 0.1254, 0.8879], ["H", "2i", 0.4499, 0.3049, 0.5545], ["C", "2i", -0.0174, 0.6423, 0.6751], ["C", "2i", 0.1328, 0.1252, 0.3355], ["C", "2i", 0.2102, 0.5696, 0.5992], ["P", "2i", 0.2674, 0.4942, 0.1348], ["O", "2i", 0.0861, 0.5485, 0.2485], ["O", "2i", 0.1603, 0.2888, 0.0732], ["O", "2i", 0.2801, 0.7552, 0.078], ["O", "2i", 0.281, 0.045, 0.8605], ["O", "2i", 0.2964, 0.3313, 0.6101], ["O", "2i", 0.3036, 0.7259, 0.5309], ["O", "2i", 0.4504, 0.5826, 0.8177]], "relaxed_in": "r²SCAN+rVV10", "starting_structure": "a measured one from the Crystallography Open Database"}, "values": {"gap_slope_with_pressure_meV_per_GPa": -119, "gap_slope_with_log_volume_eV": 2.95, "least_direct_gap_slope_with_log_volume_eV": 2.82, "hydrostatic_bulk_modulus_GPa": 24.8}, "ground_state": {"method": "r²SCAN+rVV10", "program": "dft", "energy_above_hull_meV_per_atom": 133, "band_gap_eV": 3.73, "magnetic_order": "none"}, "notes_on_the_results": {"notes": ["With 2% less and more volume (steps of 0.02 in ln V), and the shape and atoms relaxed, the pressure changes by +0.55 and −0.45 GPa, which is a bulk modulus of 24.8 GPa. Each 1% of volume changes a by 0.28%, b by 0.13% and c by 0.62%, and the angles too.", "The r²SCAN+rVV10 gap changes by −59 meV when squeezed and by +59 meV when stretched, so dE/d ln V is 2.95 eV and dE/dP is −119.1 meV per GPa.", "The least direct gap changes by −57 meV when squeezed and by +56 meV when stretched, so its dE/d ln V is 2.82 eV and its dE/dP is −113.7 meV per GPa.", "The remaining notes are on the crystal's structure and ground state.", "Its volume ends 6% smaller than in the measured structure from which it began. The calculation leaves out thermal and zero-point expansion."]}, "run_times": {"this_property": ["r²SCAN+rVV10 relaxation in a fixed cell, 11 runs (35 atoms, 128 k-points): from 18 s (1 step) to 69 s (9 steps) on 16 vCPUs (AMD EPYC), summing to 8.6 min.", "r²SCAN+rVV10 single point with band energies, 3 runs (35 atoms, 32 k-points, bands at 57 k-points): 10 to 11 s each on 16 vCPUs (AMD EPYC), summing to 32 s.", "Together these used 2.4 vCPU-hours."]}}